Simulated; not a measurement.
{"formula": "ZnTe", "crystal": "ZnTe", "space_group": "F-43m", "property": "how much a point defect lowers the lattice thermal conductivity", "of": {"defect": "C on Te's site", "site": "4c (0.25, 0.25, 0.25)", "charge": -2, "unpaired_electrons": 0, "guest's_distance_from_that_site_in_r²SCAN_Å": 0.0, "masses_amu": {"C": 12.0, "Te": 127.6}, "1e20_per_cm3_as_percent_of_the_atoms": 0.29}, "series": ["Defects on Te's site in ZnTe, at a charge of −2, as scatterers of heat", "C on Te's site in ZnTe, at each charge, as a scatterer of heat", "C on Te's site in different crystals, at a charge of −2, as a scatterer of heat"], "method": {"programs": "VASP 6.6.1 for the forces, phono3py 4.13 for three-phonon scattering and the Boltzmann equation, FourPhonon 1.3 for four-phonon scattering, and our own scripts for the sum over the three lowest branches, isotope scattering (by Tamura's formula), relaxations, force constants and T-matrix", "steps": ["The defect's spin and starting structure were taken from a separate search of ours in VASP, among several structures. By that search's energies in r²SCAN+rVV10, set against HSE06's band edges, this is its stable charge for Fermi levels from 0.39 to 2.32 eV above the valence-band top, in a gap of 2.32 eV.", "It was relaxed in r²SCAN in supercells of 64 and 216 sites, and from r²SCAN's structure in HSE06 and in PBEsol in 64, each at that method's own lattice constants, in a uniform background charge. Since one k-point can distort a defect in the small supercell, r²SCAN relaxed it there with 4 symmetric ones, and the force that one alone then leaves was taken out of the other two methods' relaxations. Its distances and stretching constants are given for the large supercell in r²SCAN, and for the small one in the other two.", "In each of those, force constants were calculated for the guest and its first neighbours, and for any far-moved or spin-bearing atoms and their neighbours, by moves of ±0.02 Å, with symmetry used for equivalent atoms. HSE06 and PBEsol take the change from the small supercell to the large one from r²SCAN. Further out, to about 12 Å, the change in the force constants comes from the defect's strain and the pure crystal's third-order constants.", "Each phonon's rate of scattering is the T-matrix's, which holds to all orders for one defect in an endless crystal (after Mingo and others, 2010). It's averaged over the defect's orientations, multiplied by the concentration, and added to the phonon's other rates. A rate that is given for a frequency is a weighted mean over the phonons within about 12% of it, each scaled to it as the fourth power (or within about 20% and as the square, for the pure crystal's). So near a sharp resonance it can be far from the rate at that very frequency. Mass and bonds interfere, so their separate parts don't add up to the whole. A resonance here is a frequency at which one scattering channel's phase shift rises through an odd multiple of π/2, where that channel scatters as strongly as it can. It may be sharp or very broad, and is counted only if the shift goes on by at least 0.1π before it falls back. The shifts are found with the crystal's spectrum smoothed over about 0.2% of its highest frequency, so a resonance that needs a sharper feature of that spectrum, such as a flat band's edge, isn't counted. In 200 tests on coarser grids of frequencies and wavevectors, 96% gave the same result within 3%. In the others the lowest resonance moved by up to 60%, or was found on only one grid.", "The pure crystal was relaxed in each method, at 0 K and with no thermal expansion. HSE06's was relaxed in r²SCAN with the hybrid's change in the forces and stress added, as found in a supercell of 64 atoms.", "Its harmonic force constants come from moving each atom by ±0.02 Å, in r²SCAN in a supercell of 216 atoms. HSE06's and PBEsol's are those, plus the method's own difference from r²SCAN in 64 atoms. Each supercell has one k-point, away from Γ, and a cutoff of 420 eV. The dipoles' long-range part has VASP's Born charges in PBEsol, and the electronic permittivity in r²SCAN from our DFT code. It's multiplied by 1.06 in HSE06 and 0.84 in PBEsol, as fitted to their distant force constants.", "Its third- and fourth-order constants were fitted to the forces in small, randomly shaken supercells, in r²SCAN and in PBEsol. HSE06 has no fit of its own. It takes r²SCAN's, with the third order multiplied by 0.99, the ratio of the two methods' cubic forces in one shaken supercell.", "The conductivity is the lattice's alone, with three-phonon, four-phonon and natural isotope scattering, and is a mean over directions unless one is named. Relaxation times were summed over a mesh of 29,791 wavevectors, except in the three lowest branches, which our own script summed over 6,000 distinct ones that crowd towards Γ. There the three- and four-phonon rates are interpolated, with the three-phonon ones near Γ calculated on meshes two and four times as fine. For longer waves than were calculated, both are taken to fall as the square of the frequency. What the full solution of the Boltzmann equation adds to the relaxation times' result was taken from a mesh of 9,261 wavevectors, and the tunnelling between branches was added."], "known_error": "This method missed our pass mark against measurements at 300 K. For 11 impurities that give few free carriers, r²SCAN's added thermal resistivity is typically off by a factor of 1.6, either way, where the mark was 1.5. The worst three are off by 2.5 to 3, and the conductivity itself typically by 22%. Of 21 pairs of their samples that differ clearly, 15 are in the right order. A twelfth impurity gave no result. It's much worse for dopants that give free carriers. For five in Si, 3C-SiC and GaN, the measured added resistivity is typically four times r²SCAN's, and can be far more, probably because the carriers' own scattering is left out. So these values aren't those of a crystal with that many free carriers. The change in the force constants is cut off beyond the nearest atoms, in every method alike. Against r²SCAN's own forces for a frozen sound wave, on ten dopants, that put the bonds' part of the scattering off by about 10% in the middle of the acoustic band, and by a typical factor of 1.5 (2.7 at worst) at the lowest frequencies tested, either way. Against published calculations of 12 defects, r²SCAN's added resistivity is within 40% for nine. For three shallow dopants it's about two to four times smaller than theirs, which we haven't explained."}, "results": {"r²SCAN": {"mean_conductivity_at_300_K_without_free_carriers_W_per_m_K": {"pure": 18.3, "1e17 per cm³": 18.2, "1e18 per cm³": 18.1, "1e19 per cm³": 17.1, "1e20 per cm³": 12.1, "1e21 per cm³": 4.83}, "defects_per_cm3_that_lower_it_by": {"a tenth": 1.7e+19, "half": 2.3e+20}, "with_1e20_defects_per_cm3": {"fall_at_300_K_percent": 34, "added_thermal_resistivity_at_300_K_m_K_per_kW": 28, "conductivity_at_300_K_with_part_of_the_scattering_W_per_m_K": {"the change of mass alone": 14.9, "the change of the bonds alone": 12.6}, "other_conductivities_W_per_m_K": {"at 200 K": {"pure": 29.7, "with_defects": 16.8}, "at 400 K": {"pure": 12.8, "with_defects": 9.36}, "at 600 K": {"pure": 7.64, "with_defects": 6.24}, "with boundaries that limit free paths to 20 nm, at 300 K": {"pure": 3.06, "with_defects": 2.28}, "with boundaries that limit free paths to 100 nm, at 300 K": {"pure": 6.65, "with_defects": 4.47}, "with boundaries that limit free paths to 1000 nm, at 300 K": {"pure": 13.0, "with_defects": 8.59}}, "below_which_half_of_the_heat_is_carried_by_relaxation_times_at_300_K": {"frequency_THz": {"pure": 1.0}, "free_path_nm": {"pure": 380}}, "mean_scattering_rates_of_phonons_at_300_K_per_ns": {"0.5 THz": {"by_the_defects": 0.16, "by_their_mass_alone": 0.067, "by_their_bonds_alone": 0.096, "in_the_pure_crystal": 3.7}, "1 THz": {"by_the_defects": 2.9, "by_their_mass_alone": 1.2, "by_their_bonds_alone": 2.3, "in_the_pure_crystal": 6.8}, "1.5 THz": {"by_the_defects": 31, "by_their_mass_alone": 8.4, "by_their_bonds_alone": 35, "in_the_pure_crystal": 49}, "2 THz": {"by_the_defects": 100, "by_their_mass_alone": 32, "by_their_bonds_alone": 93, "in_the_pure_crystal": 67}}}, "lowest_resonance": {"frequency_THz": 2.4}, "the_guest's_neighbours": [{"to": "4 Zn", "distance_Å": 1.97, "stretching_constant_eV_per_Å2": 9.0}], "Te's_neighbours_in_the_pure_crystal": [{"to": "4 Zn", "distance_Å": 2.65, "stretching_constant_eV_per_Å2": 3.4}], "principal_stiffnesses_against_moving_that_atom_alone_eV_per_Å2": {"C": [15.0, 15.0, 15.0], "Te in the pure crystal": [7.6, 7.6, 7.6]}}, "HSE06": {"mean_conductivity_at_300_K_without_free_carriers_W_per_m_K": {"pure": 17.5, "1e17 per cm³": 17.5, "1e18 per cm³": 17.3, "1e19 per cm³": 16.3, "1e20 per cm³": 11.6, "1e21 per cm³": 4.62}, "defects_per_cm3_that_lower_it_by": {"a tenth": 1.7e+19, "half": 2.4e+20}, "with_1e20_defects_per_cm3": {"fall_at_300_K_percent": 34, "added_thermal_resistivity_at_300_K_m_K_per_kW": 29, "conductivity_at_300_K_with_part_of_the_scattering_W_per_m_K": {"the change of mass alone": 14.3, "the change of the bonds alone": 11.8}, "other_conductivities_W_per_m_K": {"at 200 K": {"pure": 28.4, "with_defects": 16.2}, "at 400 K": {"pure": 12.2, "with_defects": 8.93}, "at 600 K": {"pure": 7.27, "with_defects": 5.94}, "with boundaries that limit free paths to 20 nm, at 300 K": {"pure": 2.95, "with_defects": 2.2}, "with boundaries that limit free paths to 100 nm, at 300 K": {"pure": 6.41, "with_defects": 4.33}, "with boundaries that limit free paths to 1000 nm, at 300 K": {"pure": 12.5, "with_defects": 8.35}}, "below_which_half_of_the_heat_is_carried_by_relaxation_times_at_300_K": {"frequency_THz": {"pure": 1.0}, "free_path_nm": {"pure": 390}}, "mean_scattering_rates_of_phonons_at_300_K_per_ns": {"0.5 THz": {"by_the_defects": 0.17, "by_their_mass_alone": 0.07, "by_their_bonds_alone": 0.11, "in_the_pure_crystal": 3.7}, "1 THz": {"by_the_defects": 2.7, "by_their_mass_alone": 1.2, "by_their_bonds_alone": 2.5, "in_the_pure_crystal": 6.9}, "1.5 THz": {"by_the_defects": 30, "by_their_mass_alone": 8.5, "by_their_bonds_alone": 38, "in_the_pure_crystal": 51}, "2 THz": {"by_the_defects": 100, "by_their_mass_alone": 33, "by_their_bonds_alone": 95, "in_the_pure_crystal": 69}}}, "lowest_resonance": {"frequency_THz": 2.4}, "the_guest's_neighbours": [{"to": "4 Zn", "distance_Å": 1.98, "stretching_constant_eV_per_Å2": 8.5}], "Te's_neighbours_in_the_pure_crystal": [{"to": "4 Zn", "distance_Å": 2.66, "stretching_constant_eV_per_Å2": 3.4}], "principal_stiffnesses_against_moving_that_atom_alone_eV_per_Å2": {"C": [14.9, 14.9, 14.9], "Te in the pure crystal": [7.5, 7.5, 7.5]}}, "PBEsol": {"mean_conductivity_at_300_K_without_free_carriers_W_per_m_K": {"pure": 21.6, "1e17 per cm³": 21.6, "1e18 per cm³": 21.5, "1e19 per cm³": 20.3, "1e20 per cm³": 14.0, "1e21 per cm³": 5.23}, "defects_per_cm3_that_lower_it_by": {"a tenth": 1.7e+19, "half": 2e+20}, "with_1e20_defects_per_cm3": {"fall_at_300_K_percent": 35, "added_thermal_resistivity_at_300_K_m_K_per_kW": 25, "conductivity_at_300_K_with_part_of_the_scattering_W_per_m_K": {"the change of mass alone": 17.2, "the change of the bonds alone": 15.0}, "other_conductivities_W_per_m_K": {"at 200 K": {"pure": 36.4, "with_defects": 19.4}, "at 400 K": {"pure": 14.7, "with_defects": 10.7}, "at 600 K": {"pure": 8.43, "with_defects": 6.94}, "with boundaries that limit free paths to 20 nm, at 300 K": {"pure": 2.9, "with_defects": 2.25}, "with boundaries that limit free paths to 100 nm, at 300 K": {"pure": 6.35, "with_defects": 4.52}, "with boundaries that limit free paths to 1000 nm, at 300 K": {"pure": 13.5, "with_defects": 9.3}}, "below_which_half_of_the_heat_is_carried_by_relaxation_times_at_300_K": {"frequency_THz": {"pure": 0.91}, "free_path_nm": {"pure": 560}}, "mean_scattering_rates_of_phonons_at_300_K_per_ns": {"0.5 THz": {"by_the_defects": 0.16, "by_their_mass_alone": 0.074, "by_their_bonds_alone": 0.088, "in_the_pure_crystal": 3.5}, "1 THz": {"by_the_defects": 3.1, "by_their_mass_alone": 1.3, "by_their_bonds_alone": 2.2, "in_the_pure_crystal": 6.1}, "1.5 THz": {"by_the_defects": 40, "by_their_mass_alone": 9.6, "by_their_bonds_alone": 42, "in_the_pure_crystal": 62}, "2 THz": {"by_the_defects": 87, "by_their_mass_alone": 32, "by_their_bonds_alone": 77, "in_the_pure_crystal": 83}}}, "lowest_resonance": {"frequency_THz": 2.3}, "the_guest's_neighbours": [{"to": "4 Zn", "distance_Å": 1.97, "stretching_constant_eV_per_Å2": 8.7}], "Te's_neighbours_in_the_pure_crystal": [{"to": "4 Zn", "distance_Å": 2.63, "stretching_constant_eV_per_Å2": 3.7}], "principal_stiffnesses_against_moving_that_atom_alone_eV_per_Å2": {"C": [14.7, 14.7, 14.7], "Te in the pure crystal": [7.6, 7.6, 7.6]}}}, "agreement": "At 300 K, 1e20 of these defects per cm³ lower the mean conductivity by 34% in r²SCAN, 34% in HSE06 and 35% in PBEsol. So the methods agree closely on the added resistivity, whose largest value is 1.13 times the smallest. Beside that of the Te that it replaces, the guest's mean stiffness is 97% higher in r²SCAN, 99% higher in HSE06 and 93% higher in PBEsol. In every method the change of the bonds alone scatters more than that of mass. The lowest resonance is at 2.4 THz in r²SCAN, 2.4 THz in HSE06 and 2.3 THz in PBEsol.", "structure": {"host": {"cell_in_Å": {"r²SCAN": {"a": 6.114}, "HSE06": {"a": 6.138}, "PBEsol": {"a": 6.071}}, "sites_in_r²SCAN": [["Zn", "4a", 0.0, 0.0, 0.0], ["Te", "4c", 0.25, 0.25, 0.25]], "starting_structure": "a measured one from the Crystallography Open Database"}, "the_guest's_place_in_r²SCAN_as_fractions_of_the_cell": [0.25, 0.25, 0.25], "nearby_atoms_in_r²SCAN_in_Å_from_the_guest_with_x_along_a_and_y_in_the_plane_of_a_and_b": [["C", 0.0, 0.0, 0.0], ["Zn", -1.14, -1.14, -1.14], ["Zn", 1.14, 1.14, -1.14], ["Zn", 1.14, -1.14, 1.14], ["Zn", -1.14, 1.14, 1.14], ["Te", 2.97, 2.97, -0.03], ["Te", -2.97, -2.97, -0.03], ["Te", -2.97, -0.03, -2.97], ["Te", 0.03, 2.97, -2.97], ["Te", 2.97, -0.03, 2.97], ["Te", 0.03, -2.97, 2.97], ["Te", 2.97, -2.97, 0.03], ["Te", -0.03, -2.97, -2.97], ["Te", 2.97, 0.03, -2.97], ["Te", -2.97, 2.97, 0.03], ["Te", -2.97, 0.03, 2.97], ["Te", -0.03, 2.97, 2.97]]}, "notes": {"on all the methods": ["These values are for this defect alone, spread at random, with no clusters or precipitates. The higher concentrations may be far more than the crystal can dissolve.", "A charged defect comes with free carriers or with other defects that balance its charge, and their own scattering is left out, as is any heat that carriers conduct. For a shallow dopant, the free carriers can scatter more than the dopant does.", "The charge's pull on the ions is included only within the supercell. In 16 tests in r²SCAN, carrying it on to 11 Å by Coulomb's law typically raised the added resistivity by about 10% (from −4 to +21%), so it's probably a little low here, unless other charges screen that pull. The rates at the lowest frequencies typically rose by half, and at most nearly threefold, while some others fell. In 56 more tests it moved the lowest resonance by over 10% in about a tenth, and at most by a factor of two.", "Spin–orbit coupling is left out.", "In r²SCAN, the added resistivity at 1e20 per cm³ changes by 0.85% without the finest mesh of wavevectors, by relaxation times.", "The pure crystal's own force constants and scattering rates were calculated once beforehand, in 942 core-hours, which the runs below leave out.", "VASP prints its BRMIX warning once in a charged cell's first, rough run, since that starts from neutral atoms' density. That one is harmless."], "on r²SCAN": ["Left free, it lost some of the symmetry of r²SCAN's structure in the small supercell, but gained under 1 meV by that. The single k-point lacks that symmetry too and is the likely cause, so it was relaxed again with the symmetry held, and that is the structure used."]}, "run_times": ["r²SCAN relaxation in VASP, 5 runs (64 to 216 atoms): 496 to 11,668 s each on 32 vCPUs (AMD EPYC).", "r²SCAN relaxation in VASP (64 atoms): 288 s on 16 vCPUs (AMD EPYC).", "r²SCAN force constants in VASP, 2 runs (64 atoms): 916 to 1,665 s each on 16 vCPUs (AMD EPYC).", "the change in the force constants, and the supercell's stability, 8 runs: 2 s each on 4 vCPUs (AMD EPYC, Intel Xeon).", "r²SCAN force constants in VASP, 3 runs (216 atoms): 11,497 to 16,347 s each on 32 vCPUs (AMD EPYC, Intel Xeon).", "the T-matrix, and the Boltzmann equation in phono3py, 3 runs: 242 to 448 s each on 16 vCPUs (AMD EPYC).", "the scattering's phase shifts, for any resonances, 3 runs: 79 to 90 s each on 16 vCPUs (Intel Xeon).", "HSE06 relaxation in VASP (64 atoms): 749 s on 32 vCPUs (AMD EPYC).", "HSE06 force constants in VASP, 3 runs (64 atoms): 1,894 to 2,219 s each on 32 vCPUs (AMD EPYC, Intel Xeon).", "PBEsol relaxation in VASP (64 atoms): 257 s on 16 vCPUs (AMD EPYC).", "PBEsol force constants in VASP (64 atoms): 971 s on 16 vCPUs (AMD EPYC)."]}